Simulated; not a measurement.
{"formula": "YCuS2", "space_group": "Pnma", "property": "point defect", "of": {"defect": "Cu vacancy"}, "method": {"name": "HSE06 supercell at one k-point, with the atoms held where r²SCAN left them after a search in PBEsol, and corrected for its size", "program": "VASP 6.6.1, with our DFT code for the band gap and the permittivities, and pydefect 0.10.1 for the correction", "known_error": "This sort of defect wasn't checked systematically, but donors' levels deeper than 0.1 eV were 0.3 eV from measured ones on average, and anion vacancies' 0.5 eV."}, "notes": ["Charges from +1 to −1 were calculated, in a supercell of 64 atoms whose images lie 10.1 Å apart. There, at one mean-value k-point, away from Γ, VASP relaxed five defect structures with PBEsol, and then, with r²SCAN, the best at each charge that the defect held. A relaxation stops, often at its first step in the second functional, once it is predicted to gain under 4 meV more in the first or 8 meV in the second, and that gain is counted. One that runs out of steps may have up to 50 meV left. The size correction (after Kumagai and Oba) uses a static permittivity of 13.3 to 16.0 by axis.", "The remaining notes are on the crystal's structure and ground state.", "r²SCAN puts Cu's and Ag's filled d levels too high, so such a compound's gap is typically 0.6 to 1.1 eV too narrow, and can close."], "caution": "Some of these results are doubtful; see the notes after them.", "structure": {"cell": {"a": 13.454, "b": 3.946, "c": 6.245}, "sites": [["Y", "4c", 0.1345, 0.25, 0.0023], ["Cu", "4c", 0.4565, 0.25, 0.1218], ["S", "4c", 0.2979, 0.25, 0.2562], ["S", "4c", 0.4612, 0.25, 0.7461]], "relaxed_in": "r²SCAN", "starting_structure": "a measured one from the Crystallography Open Database"}, "values": {"host_band_gap_eV": 2.67, "stable_charges": [0, -1], "transition_levels": [{"charges": "0/-1", "above_valence_band_eV": null, "below_conduction_band_eV": null}]}, "ground_state": {"method": "r²SCAN", "program": "our DFT code", "energy_above_hull_meV_per_atom": 0, "magnetic_order": "none"}, "notes_on_the_results": {"notes": ["VASP then ran HSE06 on two of the defect's structures and on the perfect cell, with the atoms held. Those are the states that were stable in r²SCAN or might become so, and the hybrid hasn't tested any other charge. The valence-band top is the perfect cell's highest level, moved by r²SCAN's step from its k-point to the true top, and the gap of 2.7 eV is HSE06's by our DFT code.", "A carrier is widely spread in the hybrid. In so small a cell its exchange with itself and the size correction then make its level too deep, so that isn't settled. In our tests such acceptors came out 0.15 to 0.35 eV deeper than measured.", "As the Fermi level rises through the gap, the defect's charge goes from 0 to −1. (0/−1) isn't settled, and came out 0.08 eV above the valence-band top and 2.59 eV below the conduction-band bottom. No positive state was found to be stable in the gap.", "Counting from the valence-band top, the study from r²SCAN's energies, in the same gap, has (0/−1) shallow, about 0.062 eV from the valence-band top by a hydrogen-like model.", "At a charge of −1, its 4 nearest S (at first 2.29 to 2.41 Å away) move about 0.05 Å outwards, and its 2 nearest Cu (at first 2.75 Å away) move about 0.05 Å inwards. At a charge of 0, with one unpaired electron, its 4 nearest S (at first 2.29 to 2.41 Å away) move about 0.05 Å outwards, and its 2 nearest Cu (at first 2.75 Å away) move about 0.05 Å inwards.", "At a charge of 0 a carrier has a wide orbital, which in so small a cell gains up to 0.10 eV too much by exchange with itself, so it may be bound that much less.", "HSE06 often makes so wide a gap too narrow, by a few tenths of an eV or, in the widest, by over 2 eV, so levels may lie further from one edge or both than is given, and one just inside the true gap may be missed.", "Another form of this crystal is 1 meV per atom lower, so this one may be unstable to a distortion that this supercell can't hold."]}, "run_times": {"this_property": ["Our DFT code, r²SCAN single point (16 atoms, 30 k-points): 10 s on 4 vCPUs (AMD EPYC).", "Our DFT code, HSE06 single point with band energies (16 atoms, 30 k-points, bands at 4 k-points): 1.8 min on 16 vCPUs (AMD EPYC).", "Our DFT code, r²SCAN single point with band energies (16 atoms, 64 k-points, bands at 4 k-points): 16 s on 4 vCPUs (AMD EPYC).", "Our DFT code, r²SCAN DFPT Γ-point phonons, permittivity and Born charges with their ground state (16 atoms, 48 k-points, further k-points of its own for the field's response): 88 s on 16 vCPUs (AMD EPYC).", "pydefect, finite-size charge corrections, 7 runs: 2 to 4 s each on 4 vCPUs (AMD EPYC), summing to 18 s.", "Its runs, timed or not, include those on the perfect crystal, and the semilocal search for the defect's structures."]}}